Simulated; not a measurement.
{"formula": "Y2Mg3Cu", "space_group": "R-3m", "property": "plasma frequency and Fermi velocity", "method": {"name": "r²SCAN", "program": "The DFT code and BoltzTraP2 26.3.1", "known_error": "In our tests on 28 metals, its plasma frequencies missed the measured ones by 13% in the median and were mostly too high, most of all in the magnets Fe and FeSn, at 1.7 and 2.6 times the measured."}, "notes": ["BoltzTraP2 interpolated the bands from 417 irreducible k-points. The sums over the Fermi surface are at 300 K, without spin–orbit coupling. The plasma frequency is Drude's, unscreened. All electrons are taken to have one mean free path λ, which isn't calculated. Correlations that make electrons heavier are left out."], "structure": {"cell": {"a": 5.857, "c": 14.091}, "sites": [["Y", "6c", 0, 0, 0.3736], ["Mg", "9d", 0.5, 0, 0.5], ["Cu", "3a", 0, 0, 0]], "relaxed_in": "r²SCAN", "starting_structure": "a calculated one from the Alexandria database"}, "values": {"plasma_frequency_eV": 3.5, "rms_fermi_velocity_1e5_m_per_s": 4.24, "resistivity_times_mean_free_path_1e-16_ohm_m2": 17.7, "lowest_plasma_frequency_eV": 3.46, "highest_plasma_frequency_eV": 3.52, "resistivity_times_mean_free_path_along_best_axis_1e-16_ohm_m2": 17.5, "resistivity_times_mean_free_path_along_worst_axis_1e-16_ohm_m2": 18.1}, "ground_state": {"method": "r²SCAN", "program": "dft", "energy_above_hull_meV_per_atom": 80, "magnetic_order": "none"}, "notes_on_the_results": {"notes": ["The plasma frequency is 3.52 eV in the ab plane and 3.46 along c, with a root mean square of 3.50. On their own k-mesh, these sums have 0.61 states per eV and atom at the Fermi level.", "The resistivity times λ is 17.5 × 10⁻¹⁶ Ω m² in the ab plane and 18.1 along c, with a harmonic mean of 17.7."]}, "run_times": {"this_property": ["r²SCAN single point with band energies, 2 runs (6 atoms, 7×7×7 k-mesh): 11 s (bands at 65 k-points) and 15 s (bands at 189 k-points) on 4 vCPUs (AMD EPYC).", "r²SCAN single point with band energies, 3 runs (6 atoms, 7×7×7 k-mesh): from 7 s (bands at 320 k-points) to 8 s (bands at 417 k-points) on 16 vCPUs (AMD EPYC), summing to 23 s.", "BoltzTraP2, band interpolation and Boltzmann transport, 3 runs (6 atoms, 6 bands): from 4 s (65 irreducible k-points) to 6 s (417 irreducible k-points) on 4 vCPUs (AMD EPYC), summing to 14 s.", "Together these used 8.8 vCPU-minutes."]}}